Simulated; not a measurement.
{"formula": "Pb2VOF6", "space_group": "C2/c", "property": "relaxed structure and formation energy", "method": {"name": "r²SCAN+U (U = 1 eV on V)", "program": "dft", "known_error": "On oxides and halides with a U in our tests, it missed measured formation enthalpies by 0.03 eV per atom and volumes by 1% on average. Its competing phases and elements may have used any of our builds. Put on one zero, their energies agreed within 0.13 meV per atom in nine of ten, but about one magnetic run in fifty ended in another state."}, "notes": ["A learned potential took the relaxation's first steps, and DFT finished it. No distortion of lower symmetry was looked for, except any that an order of spins or orbitals brings, so the crystal may be unstable against one.", "The values with spin–orbit coupling rest on a further run, with no atom moved and the spins started along c. All the others leave it out. In our tests on four compounds of Pb, formation energies lay 0.12 eV per atom below measured enthalpies on average without the coupling, and 0.03 below with it.", "The hull is built from a list of measured and predicted phases of these elements, in the same method. Most of those were relaxed by a learned potential and then loosely by DFT, which in a few left the potential's cell as it was.", "The energies of the metals with a U, and of O₂, F₂ and Cl₂, each have a shift that is fitted to measured formation enthalpies.", "In our tests on fluorides of Cr and Co, the method favoured the metal's higher valence by about 0.2 eV per metal atom, which bears on the energy above the hull.", "A label such as Pb1 counts that element's sites, in the structure's order.", "The formation energy is relative to fcc Pb, V's fitted energy, O₂'s fitted energy and F₂'s fitted energy.", "Our list of phases has no other structure of this formula, so none was compared.", "In our tests on five chlorides and bromides, the gap in r²SCAN with a U was up to 1.5 eV too narrow. We have tested no fluoride, whose gap may be several eV too narrow.", "r²SCAN+U can choose the wrong magnetic order, or give one to a crystal that really has none.", "A U can give moments to a compound with one d electron that really has none, as it does the metal SrVO₃, and VO₂, whose ions really pair."], "caution": "Some of these results are doubtful; see the notes after them.", "structure": {"cell": {"a": 5.668, "b": 15.915, "c": 13.057, "beta": 92.11}, "sites": [["Pb", "8f", 0.2048, 0.0134, 0.127], ["Pb", "8f", 0.2247, 0.328, 0.1416], ["V", "8f", 0.2127, 0.3266, 0.5902], ["O", "8f", 0.1521, 0.1007, 0.3438], ["F", "4e", 0, 0.419, 0.25], ["F", "4e", 0, 0.9181, 0.25], ["F", "8f", 0.0418, 0.2244, 0.4901], ["F", "8f", 0.1033, 0.333, 0.8704], ["F", "8f", 0.111, 0.3929, 0.472], ["F", "8f", 0.1208, 0.0575, 0.9524], ["F", "8f", 0.2449, 0.2689, 0.3222]], "relaxed_in": "r²SCAN+U (U = 1 eV on V)", "before_relaxation": {"source": "a measured one from the Crystallography Open Database", "space_group": "C2/c", "cell": {"a": 5.668, "b": 15.793, "c": 13, "beta": 92.02}, "sites": [["Pb", "8f", 0.2108, 0.0114, 0.125], ["Pb", "8f", 0.2274, 0.3276, 0.1423], ["V", "8f", 0.2079, 0.325, 0.59], ["O", "8f", 0.1553, 0.1028, 0.3426], ["F", "4e", 0, 0.4211, 0.25], ["F", "4e", 0, 0.918, 0.25], ["F", "8f", 0.041, 0.2245, 0.4902], ["F", "8f", 0.1078, 0.3339, 0.8689], ["F", "8f", 0.1095, 0.3952, 0.4729], ["F", "8f", 0.1209, 0.0568, 0.9514], ["F", "8f", 0.248, 0.2712, 0.3215]]}}, "values": {"formation_energy_eV_per_atom": -2.727, "energy_above_hull_meV_per_atom": 0, "band_gap_eV": 2.24, "gap_is_direct": false, "least_direct_gap_eV": 2.26, "density_g_per_cm3": 6.72, "volume_Å3_per_atom": 14.71, "magnetic_order": "ferromagnetic", "kind_of_order_is_decided_in_this_method": false, "net_moment_μB_per_formula_unit": 1.0, "formation_energy_with_spin_orbit_eV_per_atom": -2.651, "band_gap_with_spin_orbit_eV": 2.19, "dimensions_of_bonding": 3, "is_polar": false, "nearest_neighbours_Å": {"V–O": 1.62, "V–F": 1.88, "Pb–F": 2.37}, "neighbours": {"Pb1": "6 F at 2.37 to 2.73 Å and 1 O at 2.50 Å", "Pb2": "9 F at 2.38 to 2.88 Å [1 more F at 3.17 Å]", "V": "1 O at 1.62 Å and 5 F (4 at 1.88 to 1.95 and 1 at 2.28 Å) [VOF₅ octahedron, uneven bonds, angles 72 to 105°]", "O": "1 V at 1.62 Å and 1 Pb at 2.50 Å (V–O–Pb 133°)", "F1": "4 Pb (2 at 2.42 and 2 at 2.73 Å, the nearest two 106° apart)", "F2": "4 Pb at 2.52 Å", "F3": "2 V at 1.95 and 2.28 Å (108° apart) and 2 Pb at 2.79 and 2.85 Å", "F4 and F5": "1 V at 1.88 to 1.94 Å and 2 Pb at 2.56 to 2.75 Å", "F6": "3 Pb (1 at 2.37, 1 at 2.38 and 1 at 2.42 Å)", "F7": "1 V at 1.91 Å and 2 Pb at 2.54 and 2.88 Å"}, "shortest_distances_of_other_pairs_Å": {"V–V": 3.43, "Pb–V": 3.78, "Pb–Pb": 3.88}, "lowest_mixture_of_other_formulas": [{"formula": "Pb2VO2F5", "space_group": "P-1", "share_of_atoms": 0.5, "formation_energy_eV_per_atom": -2.566}, {"formula": "Pb5V3F19", "space_group": "Cm", "share_of_atoms": 0.45, "formation_energy_eV_per_atom": -2.87, "structure_is_from": "the Materials Project"}, {"formula": "PbF2", "space_group": "Fm-3m", "share_of_atoms": 0.05, "formation_energy_eV_per_atom": -2.571, "structure_is_from": "the Materials Project"}], "energy_above_that_mixture_meV_per_atom": -24}, "measured": ["Measured at 100 K: a = 5.668 Å, b = 15.793 Å, c = 13.000 Å and β = 92.02° (Yeon et al., CrystEngComm, 2015; COD 7221866). The relaxed volume is 1.2% larger. In the measured cell, the relaxed fractional coordinates put every atom within 0.06 Å of its measured place. One Pb atom's nearest O in the measured crystal lies at 2.57 Å, and in the relaxed one those two lie 2.49 Å apart. Either the calculation or the measurement may be at fault, since published coordinates are often much less sure than the cell.", "Measured: volume 14.54 Å³/atom (100 K, diffraction)."], "notes_on_the_results": {"notes": ["The lowest orders that were compared lie within 1 meV per magnetic atom of each other, so in this method the crystal would order only below about 10 K, if at all, unless other pairs of spins couple more strongly.", "Through its 1 O and 6 F, Pb1 shares edges with 4 Pb, and corners with 4 Pb and 3 V. Through its 9 F, Pb2 shares a face with 1 Pb, edges with 4 Pb and 3 V, and corners with 3 Pb and 2 V. Through its 1 O and 5 F, V shares edges with 3 Pb and 1 V, and corners with 5 Pb.", "The relaxed crystal is itself among the listed phases, and the Materials Project or the COD lists a sample in its space group.", "The magnetic order is undecided, since the lowest states are too close to rank with confidence.", "The gap depends on the order: in r²SCAN+U and on the same k-points, another state, with opposed spins and no net moment, has a gap that is 0.11 eV wider.", "Occupations of the d shells' natural orbitals, out of 1 for each spin, with U = 1 eV on V: V, majority 0.99, 0.35, 0.28, 0.27, 0.21 and minority 0.30, 0.22, 0.21, 0.20, 0.08.", "The electrons with a U may settle in several states, and this is the lowest that a search found in this cell.", "The band gap is indirect, from the zone-boundary point k = (0.5, 0.5, −0.5) to a point near k = (0.29, 0, −0.46). Both edges of the gap belong to the majority spin. The least direct gap within one spin lies at a point near k = (0.39, 0, −0.42). Here k is in the reciprocal axes of the conventional cell."]}, "run_times": {"relaxation_and_ground_state": ["The learned potential PET-OMat, first guess at the structure, which DFT may not use (40 atoms): 10 s on 4 vCPUs (Intel Xeon).", "r²SCAN+U single point, 17 runs (spin-polarised): from 11 s (40 atoms, 12 k-points, light settings) to 30 s (80 atoms, 6 k-points, light settings) on 16 vCPUs (AMD EPYC), summing to 5.2 min.", "r²SCAN+U single point (40 atoms, 12 k-points, light settings): 14 s on 4 vCPUs (AMD EPYC).", "r²SCAN+U search for the lowest filling of the orbitals, 2 runs (40 atoms, 5 k-points, spin-polarised, light settings): 31 to 97 s each on 4 vCPUs (AMD EPYC).", "r²SCAN+U relaxation, 4 runs (40 atoms, spin-polarised): from 60 s to 2.4 min (both of those: 80 k-points, 2 steps) on 16 vCPUs (AMD EPYC), summing to 5.8 min.", "r²SCAN+U single point with band energies, 4 runs (40 atoms, spin-polarised): from 19 s (12 k-points, bands at 18 k-points) to 66 s (80 k-points, bands at 37 k-points) on 16 vCPUs (AMD EPYC), summing to 3.4 min.", "r²SCAN+U+SOC single point with band energies (40 atoms, 12 k-points, bands at 18 k-points): 69 s on 16 vCPUs (AMD EPYC).", "Together these used 4.3 vCPU-hours."]}}